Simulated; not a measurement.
{"formula": "Li2CdPuCl8", "space_group": "P2/m", "property": "orbital make-up of the electronic states", "method": {"name": "r²SCAN+U (U = 1 eV on Pu), with Löwdin's projections of the states", "program": "dft", "known_error": "We haven't tested it with a U on an f shell, and without a U another choice of orbitals often changes a share by 10 to 60% of itself, and typically moves a centre by 0.1 eV, or by 0.3 for an early metal's d and 0.7 for a metal's p."}, "notes": ["The DFT code projects the states on free atoms' orbitals, made orthogonal by Löwdin's method, and our own script averages over energy, so counts and shares are approximate.", "A shell's centre is the mean energy of the middle 80% of its filled states, over all its element's atoms, and its marks are the means around their 10% and 90% points. Its count includes its share of the bonds, so a formally empty shell has one too.", "In our tests against measurement (in arXiv:1505.05245 and arXiv:2007.11150), r²SCAN put the d states of Zn and Cd 1.6 to 3.2 eV too high.", "The U lowers the filled states of the shell that it acts on and raises the empty ones, so these figures depend on its size.", "In reality the 5f states of Pu are much changed by spin–orbit coupling and by correlation, which are left out, so their figures are only a rough guide.", "The shares of the highest filled and the lowest empty state are means over any states that are degenerate with them. Those within 0.3 eV can differ, since a flatter band nearby can outweigh that state.", "The rest of the states lies in shells that aren't named, such as most elements' outer s, or in no orbital, as between the atoms. Most metals' empty p shells aren't projected on, so their neighbours' counts and shares take in part of that weight.", "The d shell of Pu is wide enough to take in part of the neighbours' states, so its weight in the filled states can be too high.", "The remaining notes are on the crystal's structure and ground state.", "r²SCAN+U can choose the wrong magnetic order, or give one to a crystal that really has none."], "caution": "The crystal's structure or ground state is in some doubt; see the notes after the results.", "structure": {"cell": {"a": 6.033, "b": 7.934, "c": 6.235, "beta": 93.94}, "sites": [["Li", "2i", 0, 0.2235, 0], ["Cd", "1g", 0.5, 0, 0.5], ["Pu", "1h", 0.5, 0.5, 0.5], ["Cl", "2m", 0.2207, 0, 0.1807], ["Cl", "2n", 0.217, 0.5, 0.1708], ["Cl", "4o", 0.2761, 0.2577, 0.6749]], "relaxed_in": "r²SCAN+U (U = 1 eV on Pu)", "starting_structure": "a calculated one from the Alexandria database"}, "values": {"filled_shells": {"Cd 4d": {"electrons_per_atom": 10.0, "centre_eV": -6.61, "lower_mark_eV": -6.7, "upper_mark_eV": -6.2}, "Pu 6d": {"electrons_per_atom": 2.2, "centre_eV": null, "lower_mark_eV": null, "upper_mark_eV": -1.6}, "Pu 5f": {"electrons_per_atom": 4.8, "centre_eV": -1.83, "lower_mark_eV": -2.5, "upper_mark_eV": -0.6}, "Cl 3p": {"electrons_per_atom": 5.5, "centre_eV": -1.52, "lower_mark_eV": -3.0, "upper_mark_eV": -0.4}}, "shares_within_0.3_eV_of_the_valence_band_top_percent": {"Cl 3p": 93, "Pu 5f": 4, "Cd 4d": 1, "the rest": 1}, "shares_within_0.3_eV_of_the_conduction_band_bottom_percent": {"Pu 5f": 86, "Cl 3p": 13, "the rest": 2}, "shares_of_the_highest_filled_state_percent": {"Cl 3p": 87, "Cd 4d": 6, "Pu 5f": 5, "the rest": 2}, "shares_of_the_lowest_empty_state_percent": {"Pu 5f": 92, "Cl 3p": 6, "the rest": 1}, "other_spins_edge_below_the_valence_band_top_eV": 0.12, "other_spins_edge_above_the_conduction_band_bottom_eV": 1.06, "top_and_bottom_have_opposite_spins": false}, "ground_state": {"method": "r²SCAN+U", "program": "dft", "energy_above_hull_meV_per_atom": 32, "magnetic_order": "ferromagnetic", "kind_of_order_is_decided_in_this_method": false}, "notes_on_the_results": {"notes": ["Part of Pu 6d lies far down, among the s bands, which pull its lower mark down to −14.1 eV, and can pull its centre too, which comes out at −5.20 eV, so neither is given as a value.", "Energies are from the valence-band top, and states are counted down to −12 eV, or −17 for Cd 4d, Pu 6d and Cl 3p. A shell may have gaps between its marks, so its centre is a mean and needn't be a level. Weight in a distant band can pull a mark far out, and the centre too.", "The remaining notes are on the crystal's structure and ground state.", "The ground state's moments on plutonium are the spins alone, without the orbital moments that spin–orbit coupling brings. The real moments on plutonium, and their order, may be quite different, or they may vanish.", "The magnetic order is undecided, since the lowest states are too close to rank with confidence.", "The gap depends on the order: in r²SCAN+U and on the same k-points, another state, with opposed spins and no net moment, has a gap that is 0.06 eV wider.", "An order of the f orbitals strains the crystal by up to 0.5% and shifts atoms by up to 0.07 Å, which is averaged out in the structure that is given.", "The electrons with a U may settle in several states, and this is the lowest that a search found in this cell."]}, "run_times": {"this_property": ["r²SCAN+U single point with density of states (12 atoms, 4×4×4 k-mesh, 567-point k-mesh for the density of states, spin-polarised): 98 s on 16 vCPUs (Intel Xeon)."]}}